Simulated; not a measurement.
{"formula": "Sc2FeAl3", "space_group": "P6_3/mmc", "property": "electric field gradients and quadrupole couplings", "method": {"name": "r²SCAN", "program": "dft", "known_error": "In our tests on 74 crystals, none a known magnet or with a U, 83 quadrupole couplings lay typically 10% from the measured ones, but small ones can be far off, and in four salts with nearly degenerate d orbitals Fe's Mössbauer splittings were mostly 1.6 to 3 times too large."}, "notes": ["The gradients are for atoms at rest. Vzz is the tensor's principal value of largest size. A coupling is the size of eQVzz/h, for the isotope's tabulated quadrupole moment Q (Stone, IAEA, INDC(NDS)-0833, 2021).", "The remaining notes are on the crystal's structure and ground state.", "r²SCAN can give a metal moments that are too large, or that the real one lacks, and can choose the wrong order."], "caution": "Some of these results are doubtful; see the notes after them.", "values": {"sites": {"Sc": {"Vzz_1e21_V_per_m2": 1.5, "asymmetry": 0.03, "isotope": "45Sc", "quadrupole_coupling_size_MHz": 8.0, "highest_NQR_line_MHz": 1.71}, "Fe": {"Vzz_1e21_V_per_m2": -2.56, "asymmetry": 0.33}, "Al": {"Vzz_1e21_V_per_m2": -1.63, "asymmetry": 0.04, "Vzz_axis": "along c", "isotope": "27Al", "quadrupole_coupling_size_MHz": 5.79, "highest_NQR_line_MHz": 1.74}}}, "structure": {"cell": {"a": 5.311, "c": 8.407}, "sites": [["Sc", "4f", "1/3", "2/3", 0.0575], ["Fe", "2a", 0, 0, 0], ["Al", "6h", 0.8341, 0.6682, 0.25]], "relaxed_in": "r²SCAN", "starting_structure": "a calculated one from the Open Quantum Materials Database"}, "ground_state": {"method": "r²SCAN", "program": "dft", "energy_above_hull_meV_per_atom": 0, "magnetic_order": "antiferromagnetic"}, "notes_on_the_results": {"notes": ["By Löwdin's projections, Al's p orbital along the axis of Vzz holds 1.05 electrons, and the two across it 0.81 each on average. These counts move charge from anions to cations, so they compare only between sites with like neighbours, and to about 0.03 electron. In our tests such counts followed large changes of a gradient, but not always those of about 10%.", "At Sc and Fe, a coarser mesh of k-points may change the gradient by up to a quarter, or by 0.04 × 10²¹ V/m² where it is small.", "The gradients are those of the magnetic state, whose order, uneven filling of the orbitals or slight distortion can give a site a gradient or an asymmetry that the structure's symmetry forbids. Where it makes a site's atoms differ, the largest is given. Vzz runs from −1.63 to −1.58 at Al. An NQR line leaves out the hyperfine field of that order, which would split it.", "The remaining notes are on the crystal's structure and ground state.", "In its magnetic order, a distortion strains the crystal by up to 0.2% and shifts atoms by up to 0.01 Å, which is averaged out in the structure that is given."]}, "run_times": {"this_property": ["r²SCAN single point with electric field gradients, 2 runs (24 atoms, spin-polarised): 38 s (224 k-points) and 62 s (450 k-points) on 16 vCPUs (AMD EPYC).", "r²SCAN single point (24 atoms, 224 k-points, spin-polarised): 53 s on 16 vCPUs (AMD EPYC).", "Together these used 41 vCPU-minutes."]}}